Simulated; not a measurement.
{"formula": "NaVO(AsO4)", "space_group": "P2_1/c", "property": "band gap and magnetic moments under pressure", "method": {"name": "r²SCAN+U (U = 1 eV on V), from cells of slightly less and more volume with the shape and atoms relaxed, at 0 K", "program": "dft", "known_error": "In our tests of r²SCAN on nine mostly stiff crystals without moments, the gap's dE/d ln V was on average 1.0 eV from the measured one and its dE/dP 7 meV per GPa, though a soft crystal's error per GPa can be many times that, and those tests say nothing of a magnet's slopes."}, "notes": ["The remaining notes are on the crystal's structure and ground state.", "r²SCAN+U can choose the wrong magnetic order, or give one to a crystal that really has none.", "A U can give moments to a compound with one d electron that really has none, as it does the metal SrVO₃, and VO₂, whose ions really pair."], "caution": "Some of these results are doubtful; see the notes after them.", "values": {"gap_slope_with_pressure_meV_per_GPa": null, "gap_slope_with_log_volume_eV": null, "least_direct_gap_slope_with_log_volume_eV": 3.17, "log_moment_slope_with_log_volume": 0.28, "hydrostatic_bulk_modulus_GPa": 83.9}, "structure": {"cell": {"a": 6.66, "b": 8.72, "c": 7.157, "beta": 114.79}, "sites": [["Na", "4e", 0.2406, 0.081, 0.2244], ["V", "4e", 0.2568, 0.7385, 0.9756], ["As", "4e", 0.2487, 0.0642, 0.7472], ["O", "4e", 0.0509, 0.176, 0.5746], ["O", "4e", 0.1501, 0.5449, 0.3864], ["O", "4e", 0.2475, 0.6863, 0.7506], ["O", "4e", 0.3692, 0.543, 0.1256], ["O", "4e", 0.4309, 0.1911, 0.9075]], "relaxed_in": "r²SCAN+U (U = 1 eV on V)", "starting_structure": "a calculated one from the Materials Project"}, "ground_state": {"method": "r²SCAN+U", "program": "dft", "energy_above_hull_meV_per_atom": 0, "band_gap_eV": 1.61, "magnetic_order": "antiferromagnetic"}, "notes_on_the_results": {"notes": ["With 2% less and more volume (steps of 0.02 in ln V), and the shape and atoms relaxed, in the same magnetic order, the pressure changes by +1.77 and −1.58 GPa, which is a bulk modulus of 83.9 GPa. Each 1% of volume changes a by 0.48%, b by 0.19% and c by 0.47%, and the angles too.", "The r²SCAN+U gap changes by −63 meV when squeezed and by +47 meV when stretched. Those make no single slope, as the bottom of the conduction bands moves to another k-point when stretched. The squeezed side alone gives a dE/d ln V of 3.17 eV and the stretched side 2.35, and neither counts as a result.", "The least direct gap changes by −64 meV when squeezed and by +63 meV when stretched, so its dE/d ln V is 3.17 eV and its dE/dP is −37.8 meV per GPa.", "The integral of the spin density's size, which is 0.16 μB per atom, changes by −0.57% when squeezed and by +0.56% when stretched, so d ln m/d ln V is 0.28."]}, "run_times": {"this_property": ["r²SCAN+U relaxation in a fixed cell, 9 runs (32 atoms, 120 k-points, spin-polarised): from 57 s (2 steps) to 2.9 min (7 steps) on 16 vCPUs, summing to 20 min.", "r²SCAN+U single point with band energies, 3 runs (32 atoms, 120 k-points, spin-polarised): from 49 s to 51 s (both of those: bands at 34 k-points) on 16 vCPUs (AMD EPYC), summing to 2.5 min.", "Together these used 6.0 vCPU-hours."]}}